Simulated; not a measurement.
{"film": "amorphous In–Ga–Zn oxide (In:Ga:Zn = 1:4:1)", "defect": "one added H", "method": "Plane-wave PAW DFT in VASP 6.6.1, with the potentials In_d, Ga_d_GW, Zn, O and H, at 450 eV, in a periodic amorphous cell of about 72 metal atoms, made self-consistent at the one k-point (¼, ¼, ¼). Each run begins with a rough one in PBEsol, which in a charged cell gives a BRMIX warning, as it starts from neutral atoms. Every run is a single point at a structure that r²SCAN relaxed in our DFT code, in a cell that a learned potential had quenched. A defect's structure is a minimum from a search about one site. It needn't be the lowest there, nor its charge the stable one. The cell has one defect for about 100 O, and a uniform background cancels any charge. Its O are matched to the perfect film's by the least movement, which also names any vacant site, and a distance from the defect is from the nearest of that site and its H. r²SCAN and LAK are meta-GGAs, and HSE06 is a screened hybrid. A quadrupole coupling, as NMR sees it, is C_Q = eQV_zz/h, where V_zz is the largest principal value in size of the electric field gradient at the nucleus, with the atoms at rest and no spin. η is that tensor's asymmetry, from 0 to 1, and near 1 the sign of C_Q means little. Q is 2.85783 for ²H, −25.58 for ¹⁷O, 772 for ¹¹⁵In, 107 for ⁷¹Ga and 122 for ⁶⁷Zn, in mb (Pyykkö, Mol. Phys. 116, 1328, 2018), the last good to 8%. The cores are frozen, so their polarisation is left out. The atoms described are any H, any hydroxyl's O, the nearest metal to any H on metal and, where electrons are trapped, the nearby metal or pair of metals whose spheres gain most s electrons in r²SCAN. Beside an H, those must also match the metals that hold the electrons in our DFT code. If that leaves no O or no metal, the most changed one is added, which is that within 4 Å whose 1s level the defect moves most, up or down. In, Ga and Zn count as bonded to O within 2.65, 2.35 and 2.5 Å, and to H within 2.45, 2.2 and 2.25, and H to O within 1.3.", "film's_making": "The film is modelled by 8 cubic, periodic and stoichiometric cells of 174 atoms, with no surface and no hydrogen of their own. A learned potential cooled each from a melt, at 10 K/ps from 1,900 to 700 K, at no pressure. r²SCAN relaxed the cells to zero pressure, though a cube keeps a shear stress of about 1 GPa, and aged them: it put a vacancy (neutral, and +2) or a proton at each O, or a hydride beside each metal atom, relaxed, undid that and relaxed again, and kept any form that was over 0.04 eV lower with no O–O or metal–metal bond. A wider search can still find lower ones. A sputtered or ALD film isn't made so, and its structure may differ.", "known_errors": "Against PySCF's r²SCAN with all electrons in 11 small molecules, the gradients at In, Ga and Zn were on average 10 to 12% too small with the usual potentials, and 2 to 4% with semicore ones, which free the next s and p shells. With either they were about 4% too small at O, and 3% too large at H. In four cells of amorphous InGaZnO₄, semicore potentials raised In's by 10%, Ga's by 9% and Zn's by 4%. No value here is corrected for that. In five defects' cells with the usual potentials, a cutoff of 600 eV or four k-points moved an element's in r²SCAN by under 1% on average. No larger cell was tried, and no second code has repeated a film.", "lab_check": "Against seven measured couplings of Zn, Ga and O in crystalline oxides and hydroxides, r²SCAN's median miss was 20%, which misses our bar of 15%, LAK's 20% and HSE06's 18%. r²SCAN's were 20 to 26% too small at three Ga, 43% at the one Zn, and up to 17% too large at three O. With semicore potentials, which we tried afterwards, its median miss was 18%. We found none at In or H, or in a film.", "series": "Quadrupole couplings: added H atoms in amorphous In–Ga–Zn oxide (In:Ga:Zn = 1:4:1)", "cell": {"name": "cell 6, site 126", "atoms_with_no_defect": "In12 Ga48 Zn12 O102", "side_Å": 13.08, "film's_density_g/cm³": 5.53}, "charge": "−1", "hydrogen_is": "a hydroxyl", "atoms_within_4_Å_of_the_defect_or_described_below,_by_their_numbers_in_this_cell,_xyz_in_Å": "H 174: 0.00 0.00 0.00; O 135: -0.50 0.73 -0.40; Ga 18: 0.36 0.66 -2.30; Ga 48: 0.64 2.34 0.37; In 11: -2.51 0.00 0.38; O 75: 0.93 -1.10 -2.16; O 116: 1.06 -0.61 2.38; O 149: 1.54 1.83 -1.29; O 153: -0.35 2.06 1.92; O 126: 2.26 1.94 1.21; Ga 58: 0.52 0.97 3.14; O 161: 3.35 -0.41 -0.09; Ga 36: 0.00 -2.14 2.71; O 80: -1.46 1.03 -2.98; O 114: 0.05 -3.27 1.24; O 97: -2.16 -2.26 -1.79; Ga 22: 3.34 1.45 -0.27; O 91: -1.60 -1.34 3.11; In 5: -1.67 -3.43 0.00; In 10: 3.12 -1.04 1.96; In 0: 3.00 -1.70 -1.71; O 72: -3.07 1.55 1.83; In 1: -0.36 -2.63 -2.97", "about_this_form": ["This form is a minimum in r²SCAN, but not in HSE06. Relaxing it in HSE06 in our DFT code led to another structure, with a move of 0.8 Å and a formation energy about 0.1 eV lower. All values here, HSE06's included, are at r²SCAN's structure.", "Its H is bonded as at charge +1, and metals nearby trap the two further electrons. Except in Ga-rich films with no In, such forms nearly always lie over their site's form at +1 in HSE06, even with the Fermi level at the conduction edge.", "The film doesn't go back once this defect is undone, so its changes include a lasting rearrangement."], "nuclei": [{"nucleus": "²H of atom 174", "is": "a hydroxyl's H", "neighbours_(and_how_many_O_each_metal_has)": "nearest O at 0.974 and 2.60 Å; its O has Ga at 2.08 Å (5 O), Ga at 2.12 Å (5 O), In at 2.28 Å (3 O)", "C_Q_MHz": {"r²SCAN": 0.28, "LAK": 0.28, "HSE06": 0.282}, "η": {"r²SCAN": 0.04, "LAK": 0.04, "HSE06": 0.04}}, {"nucleus": "¹⁷O of atom 135", "is": "a hydroxyl's O", "neighbours_(and_how_many_O_each_metal_has)": "Ga at 2.08 Å (5 O), Ga at 2.12 Å (5 O), In at 2.28 Å (3 O); H at 0.974 Å", "from_the_defect_Å": 0.97, "in_the_perfect_film": "Ga at 1.92 Å (5 O), Ga at 1.93 Å (5 O), In at 2.04 Å (5 O)", "moved_from_there_Å": 0.67, "in_the_perfect_film_in_r²SCAN": {"C_Q_MHz": 4.22, "η": 0.59}, "C_Q_MHz": {"r²SCAN": -6.51, "LAK": -6.89, "HSE06": -6.46}, "η": {"r²SCAN": 0.16, "LAK": 0.12, "HSE06": 0.15}}, {"nucleus": "¹¹⁵In of atom 11", "is": "a metal with a share of the trapped electrons", "neighbours": "O at 2.16, 2.20 and 2.28 Å; nearest metal Ga at 2.83 Å", "from_the_defect_Å": 2.54, "in_the_perfect_film": "O at 2.04, 2.04, 2.14, 2.18 and 2.44 Å; nearest metal Ga at 3.21 Å", "moved_from_there_Å": 0.72, "s_electrons_gained_in_r²SCAN": 0.28, "in_the_perfect_film_in_r²SCAN": {"C_Q_MHz": -284, "η": 0.84}, "C_Q_MHz": {"r²SCAN": -252, "LAK": -270, "HSE06": -270}, "η": {"r²SCAN": 0.47, "LAK": 0.43, "HSE06": 0.45}}], "other_atoms_within_4_Å": {"columns": "the atom (and its neighbours), its distance from the defect in Å, C_Q in MHz in the perfect film in r²SCAN, the same here in r²SCAN, LAK and HSE06, and η here in r²SCAN", "rows": ["Ga 18 (5 O) 2.42 -14.5 -10.3 -10.3 -10.6 0.68", "Ga 48 (5 O) 2.45 -7.5 16.4 16.7 17.0 0.68", "O 75 (In2Ga) 2.60 5.51 5.40 4.97 5.68 0.27", "O 116 (InGa2) 2.68 6.11 5.33 4.93 5.56 0.48", "O 149 (Ga3Zn) 2.72 -1.96 -1.71 -1.64 -1.79 0.05", "O 153 (InGa2, was In2Ga2) 2.84 3.05 6.16 5.79 6.35 0.14", "O 126 (Ga2Zn) 3.21 2.41 2.96 2.75 3.13 0.36", "Ga 58 (4 O) 3.33 25.1 19.4 19.4 19.8 0.88", "O 161 (In2Ga) 3.37 5.88 5.96 5.48 6.25 0.14", "Ga 36 (4 O) 3.45 24.1 7.0 7.1 7.4 0.77", "O 80 (Ga3) 3.48 5.43 6.41 6.02 6.60 0.21", "O 114 (InGa2) 3.50 5.55 5.50 5.02 5.78 0.22", "O 97 (In2Ga) 3.60 4.75 5.27 4.96 5.52 0.62", "Ga 22 (5 O) 3.65 9.0 14.6 14.7 15.1 0.33", "O 91 (Ga2, was InGa2) 3.74 5.16 4.80 4.58 5.04 0.98", "In 5 (5 O) 3.81 -144 169 166 176 0.97", "In 10 (5 O) 3.83 179 176 173 186 0.76", "In 0 (5 O, was 4 O) 3.85 -177 -254 -252 -267 0.25", "O 72 (In2Ga) 3.90 4.68 4.94 4.58 5.18 0.19", "In 1 (6 O) 3.99 -133 108 106 112 0.94"]}, "run_times": ["r²SCAN ground state, with core levels and field gradients, in VASP, 2 runs (174 to 175 atoms): 579 to 879 s each on 16 vCPUs (AMD EPYC, Intel Xeon).", "LAK ground state, with core levels and field gradients, in VASP (175 atoms): 967 s on 16 vCPUs (AMD EPYC).", "HSE06 ground state, with core levels and field gradients, in VASP (175 atoms): 3,740 s on 16 vCPUs (Intel Xeon)."]}